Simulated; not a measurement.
{"formula": "Pd4PtAu4", "space_group": "I4/mmm", "property": "optical response and colour of a metal", "method": {"name": "r²SCAN", "program": "dft", "known_error": "In our tests on 21 metals, its reflectance near 633 nm missed the measured one by 4 percentage points in the median, but by 19 to 28 in copper, TiN and AuAl₂, and in an earlier test by 38 in VN."}, "notes": ["The spectrum is that of independent particles, without local fields or spin–orbit coupling. The free electrons' damping isn't calculated, but taken as 0.1 eV. The transitions between bands are smeared by 0.1 eV, and their lifetimes, which would smooth peaks and dips, are left out.", "A reflectance is a flat surface's at normal incidence, and the colour is that of its mirror reflection in daylight. They and ε are means over polarisations. The film is free-standing and has that mean ε, and the sunlight is AM1.5G. The sphere is far smaller than the wavelength, and a value for a range is a mean over photon energy.", "r²SCAN puts the filled d bands of Au too high, so any transitions from them begin too low, in a true metal by some tenths of an eV.", "The lowest plasmon is taken as the first energy at which ε₁ rises through zero with an ε₂ under 2, or under 5 if that zero is sharp."], "values": {"unscreened_plasma_energy_of_free_electrons_eV": 5.93, "least_unscreened_plasma_energy_over_polarisations_eV": 5.78, "polarisation_of_plasmon_and_onset": "none, as they are those of the mean ε", "lowest_plasmon_eV": null, "interband_onset_eV": null, "reflectance_percent": {"450 nm": 56, "550 nm": 62, "633 nm": 66, "650 nm": 67}, "permittivity_at_633_nm": {"ε1": -11, "ε2": 17}, "interband_ε2": {"0.5 eV": 54, "0.75 eV": 46, "1 eV": 38, "1.25 eV": 29, "1.5 eV": 23, "2 eV": 16, "3 eV": 10, "5 eV": 4.9}, "plasmonic_quality_−ε1/ε2_at_633_nm": 0.65, "colour_CIELAB": {"L*": 83, "a*": 1, "b*": 6, "C*": 6}, "sunlight_absorbed_by_an_opaque_piece_percent": 31, "daylight_through_a_10_nm_film_percent": 28, "width_of_hyperbolic_range_eV": 0.0, "absorption_of_a_small_sphere_in_water_um2_per_um3": {"400 to 700 nm": 20, "700 to 1350 nm": 4.0}, "mean_interband_ε2_from_800_to_2500_nm": 37}, "structure": {"cell": {"a": 8.547, "c": 3.958}, "sites": [["Pd", "8h", 0.3352, 0.3352, 0], ["Pt", "2a", 0, 0, 0], ["Au", "8i", 0.3289, 0, 0]], "relaxed_in": "r²SCAN", "starting_structure": "a calculated one from the Alexandria database"}, "ground_state": {"method": "r²SCAN", "program": "dft", "energy_above_hull_meV_per_atom": 34, "magnetic_order": "none"}, "notes_on_the_results": {"notes": ["The free electrons' plasma energy is 5.93 eV (5.8 across c and 6.2 along c). The mean ε₁ first rises through zero at 6.25 eV, but with an ε₂ of 4.1 that is too damped to count as a plasmon. With such a loss a zero counts only if its width is under a fifth of its energy, and this one's width is more than that energy. The mean ε has no plasmon up to 24 eV.", "The mean ε₂ of the transitions between bands is already over 1 at 0.3 eV, the lowest energy that is looked at, so no onset is given.", "The absorption of a small sphere of it in water has no strong, clear peak between 0.5 and 5 eV, but rises to 90 μm² per μm³ by 5 eV. The sphere's plasmon needs ε₁ near −3.5 and a small ε₂.", "From 6.00 eV to 6.37 eV, ε₁ is negative for one polarisation and positive for another. But to count as hyperbolic it has to be larger in size than ε₂ in both, and no such range is 0.05 eV wide. Within that stretch it comes nearest at 6.20 eV, where ε is −0.11 + 4.1i across c and 0.16 + 4.1i along c."]}, "run_times": {"this_property": ["r²SCAN single point with independent-particle optics (9 atoms, 375 k-points, 155 bands, k·p interpolation between the k-points): 1.9 min on 4 vCPUs (AMD EPYC)."]}}